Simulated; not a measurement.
{"formula": "Pd3As2S8", "space_group": "P-3m1", "property": "barrier to an ion's migration", "of": {"ion": "Pd", "charge": 2, "mechanism": "vacancy", "path": "the easiest"}, "method": {"name": "HSE06 in a supercell, on paths from nudged elastic bands in the learned potential PET-MAD", "program": "The DFT code, with UPET 0.3.1 and ASE 3.30 for the paths", "known_error": "In our tests on 21 barriers of charged defects in insulators, nearly all of them vacancies, HSE06 missed the measured one by 0.16 eV on average and was too low in 17, where r²SCAN missed by 0.13 eV."}, "notes": ["The barrier is the least energy, above the lowest form of one isolated vacancy, at which the hops that were found join into an endless path. The energy to make the vacancy, its binding to other defects, and zero-point motion are left out.", "The potential's own figures and the size corrections come from structures that the learned potential PET-MAD relaxed and DFT didn't. The potential was trained on r²SCAN, and has no notion of charge.", "Each energy has its own size correction, for the strain between the defect and its periodic copies, which the potential finds in a cell of 234 atoms. By a sum over point charges, the charge's interaction with its copies makes the barrier too high by about 0.5 eV divided by the static permittivity, which wasn't calculated.", "HSE06 samples the supercell's whole zone with one special k-point.", "The search follows a limited number of forms and hops, and can miss a lower path.", "Fixed settings of the search for hops, unless a run says otherwise: BFGS relaxes the defect's forms to 0.015 eV/Å or for 150 steps, whichever comes first. Each hop is first relaxed halfway along, in up to 5 of the roomiest ways past the atoms in between. Only hops that may bear on a barrier, and a few more, get a band, by one of those ways. Another way gets one only if its middle lies below that band's top, so a lower way can be missed. A band starts with 5 to 9 images between its ends, and has springs of 1 eV/Å² and the improved tangent. FIRE moves it to 0.3 eV/Å or for 25 steps, and then, with its top image climbing and looser limits for the others, to 0.04 eV/Å or for 80 steps. A band that passes a resting place is split there. A top image that hasn't settled is then moved on its own, by BFGS. A hop is given up if its ends relax to other places, if over 0.12 eV/Å is left on its top image, or if an atom jumps over 2.2 Å between images. In a larger cell BFGS relaxes each form and saddle to 0.01 eV/Å or for 110 steps, with a saddle kept from moving along its unstable mode, or along its band if none is found. It counts as lost there if its fastest atom's distance to one of its 4 nearest neighbours changes by over 0.3 Å. Any band still running 120 minutes into the search is stopped, and so is any relaxation at 180 minutes.", "Fixed settings of the denser bands in PET-MAD: up to 12 hops that still have no saddle, and may decide the easiest path or the barrier that was asked for, get such bands from two starts, and keep the lower. Those have 7 to 35 images between their ends, whatever number the run has set, and springs of 5 eV/Å². FIRE moves them whole for up to 250 steps, and only then do their top images climb, by BFGS. They are given up 220 minutes into the search, and in this potential the search's other two limits on time are 180 minutes longer than usual.", "Fixed settings of DFT's correction of a hop: it takes up to 10 quasi-Newton steps, which start from the potential's force constants and move no atom over 0.2 Å. They end once the next is predicted to change the energy by under 0.02 eV, or 0.06 after the last that is allowed, and that change is added. A saddle whose first forces reach 0.15 eV/Å (rms) is also tested by a step off it, if any step is left. HSE06 takes its own such steps after the semilocal functional's, from that one's geometry and force constants wherever it has settled the cell.", "The remaining notes are on the crystal's structure and ground state.", "The gap in r²SCAN+rVV10 is typically 20 to 30% too narrow, by our tests."], "caution": "Some of these results are doubtful; see the notes after them.", "values": {"barrier_eV": 1.49, "path_crosses_the_crystal": "in the ab plane", "hops_calculated_in_DFT": [{"between": "two Pd sites", "length_Å": 3.45, "direction": "along a", "saddle_above_the_lowest_form_eV": 1.49}], "neighbours_of_the_moving_ion": {"at_the_limiting_saddle": "3 S at 2.24 to 2.52 Å, 2 more S at 2.64 to 2.95 Å and 2 As at 3.16 to 3.50 Å", "nearest_other_atom_there": "Pd at 3.27 Å", "nearest_S_there_had_they_not_moved": "2.01 to 3.05 Å", "nearest_S_when_it_is_on_its_lattice_site": "4 at 2.35 Å"}, "size_correction_in_the_barrier_eV": -0.03, "by_the_learned_potential_alone": {"barrier_eV": 1.42, "energies_along_the_limiting_hop_without_size_correction_eV": [0.0, 0.31, 1.45, 1.03, 0.72, 1.03, 1.45, 0.34, 0.01], "limiting_hop_bows_by_Å": 0.7}}, "structure": {"cell": {"a": 6.901, "c": 7.436}, "sites": [["Pd", "3e", 0.5, 0, 0], ["As", "2d", "1/3", "2/3", 0.3429], ["S", "2d", "1/3", "2/3", 0.6177], ["S", "6i", 0.1751, 0.8249, 0.1769]], "relaxed_in": "r²SCAN+rVV10", "starting_structure": "a calculated one from the Open Quantum Materials Database"}, "ground_state": {"method": "r²SCAN+rVV10", "program": "dft", "energy_above_hull_meV_per_atom": 91, "magnetic_order": "none"}, "notes_on_the_results": {"notes": ["The supercell has 78 atoms and repeats every 12.0 Å, with the crystal's lattice held. The vacancy is made by removing Pd²⁺, against a uniform background charge, so no polaron goes with it. The lattice is r²SCAN+rVV10's, and HSE06's own could give another barrier. Nothing is added to HSE06 for the dispersion forces that the ground state's method has. The potential has no notion of charge, so its own energies may be those of another charge.", "In the potential, and before any correction for the cell's size, the limiting hop has a resting place on the way, 0.74 eV below the saddle.", "For comparison, r²SCAN+rVV10 by the DFT code puts the limiting saddle 1.40 eV above the same form of the vacancy, with the same correction for the cell's size, where HSE06 has 1.49.", "The vacancy and the saddle were both started with a spin, and ended with none.", "On the vacancy as r²SCAN+rVV10 had relaxed it, HSE06 found forces of 0.28 eV/Å (rms), and took 1 step, which moved atoms by up to 0.06 Å. On the saddle as r²SCAN+rVV10 had relaxed it, HSE06 found forces of 0.28 eV/Å (rms), and took 1 step, which moved atoms by up to 0.07 Å.", "For such a defect a potential can be much farther from DFT than for a simple ion in a salt. To the potential this lattice is squeezed, with a mean pressure of 1.0 GPa, which can shift its own values.", "In the supercell the potential has 1.45 eV for the saddle that limits its own easiest path, and on the same structures, with no atom moved, a second potential, PET-OMat, has 1.21 eV."]}, "run_times": {"this_property": ["HSE06 single point (13 atoms, 18 k-points): 14 s on 16 vCPUs (Intel Xeon).", "HSE06 single point, 5 runs (77 atoms, 1 k-point, spin-polarised, charged cell): 2.9 to 5.0 min each on 32 vCPUs (Intel Xeon), summing to 18 min.", "r²SCAN+rVV10 single point (13 atoms, 18 k-points): 12 s on 4 vCPUs (Intel Xeon).", "r²SCAN+rVV10 single point, 5 runs (77 atoms, 1 k-point, spin-polarised, charged cell): 32 s to 1.8 min each on 16 vCPUs (Intel Xeon), summing to 4.7 min.", "The learned potential PET-MAD, relaxations and nudged elastic bands for a vacancy's hops, then single points of the smaller cell in PET-OMat (77 atoms, at least 1 path, minima and saddles relaxed again with 233 atoms): 26 min on 16 vCPUs (AMD EPYC).", "The learned potential PET-MAD, finite-difference Hessian to precondition DFT's steps, 2 runs (77 atoms): 66 to 71 s each on 4 vCPUs (AMD EPYC).", "Together these used 18 vCPU-hours."]}}